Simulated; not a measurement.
{"formula": "RbTlPuCl6", "space_group": "Cc", "property": "electric field gradients and quadrupole couplings", "method": {"name": "r²SCAN+U (U = 1 eV on Pu)", "program": "dft", "known_error": "In our tests on 74 crystals, none a known magnet or with a U, 83 quadrupole couplings lay typically 10% from the measured ones, but small ones can be far off, and in four salts with nearly degenerate d orbitals Fe's Mössbauer splittings were mostly 1.6 to 3 times too large."}, "notes": ["The gradients are for atoms at rest. Vzz is the tensor's principal value of largest size. A coupling is the size of eQVzz/h, for the isotope's tabulated quadrupole moment Q (Stone, IAEA, INDC(NDS)-0833, 2021). A site's number counts its element's sites in the structure's order.", "Spin–orbit coupling is left out, which can move the gradients at and beside Tl and Pu. In our tests it moved some heavy elements' by next to nothing, and Bi's in Bi₂Se₃ by over half.", "We haven't compared a gradient at Tl with measurement, so the known error doesn't cover it.", "The gradients are those of the magnetic state, whose order, uneven filling of the orbitals or slight distortion can give a site a gradient or an asymmetry that the structure's symmetry forbids. Where it makes a site's atoms differ, the largest is given. An NQR line leaves out the hyperfine field of that order, which would split it.", "The remaining notes are on the crystal's structure and ground state.", "r²SCAN+U can choose the wrong magnetic order, or give one to a crystal that really has none."], "caution": "The crystal's structure or ground state is in some doubt; see the notes after the results.", "structure": {"cell": {"a": 7.368, "b": 13.053, "c": 11.57, "beta": 90.01}, "sites": [["Rb", "4a", 0, 0.1695, 0], ["Tl", "4a", 0.0064, 0.4922, 0.7263], ["Pu", "4a", 0.0038, 0.1619, 0.612], ["Cl", "4a", 0.0601, 0.0014, 0.2357], ["Cl", "4a", 0.2125, 0.2706, 0.7466], ["Cl", "4a", 0.2332, 0.285, 0.2436], ["Cl", "4a", 0.2759, 0.448, 0.9924], ["Cl", "4a", 0.2865, 0.1023, 0.4943], ["Cl", "4a", 0.4544, 0.1651, 0.0031]], "relaxed_in": "r²SCAN+U (U = 1 eV on Pu)", "starting_structure": "a calculated one from the Alexandria database"}, "values": {"sites": {"Rb": {"Vzz_1e21_V_per_m2": 0.9, "asymmetry": 0.25, "isotope": "87Rb", "quadrupole_coupling_size_MHz": 2.91, "highest_NQR_line_MHz": 1.47}, "Tl": {"Vzz_1e21_V_per_m2": 1.8, "asymmetry": 0.29}, "Pu": {"Vzz_1e21_V_per_m2": null}, "Cl1": {"Vzz_1e21_V_per_m2": 4.07, "asymmetry": 0.01, "Vzz_axis": "towards a neighbouring Pu", "isotope": "35Cl", "quadrupole_coupling_size_MHz": 8.04, "highest_NQR_line_MHz": 4.02}, "Cl2": {"Vzz_1e21_V_per_m2": 3.77, "asymmetry": 0.26, "Vzz_axis": "towards a neighbouring Pu", "isotope": "35Cl", "quadrupole_coupling_size_MHz": 7.45, "highest_NQR_line_MHz": 3.77}, "Cl3": {"Vzz_1e21_V_per_m2": 4.13, "asymmetry": 0.12, "Vzz_axis": "at 18° to its shortest bond (to Pu)", "isotope": "35Cl", "quadrupole_coupling_size_MHz": 8.16, "highest_NQR_line_MHz": 4.09}, "Cl4": {"Vzz_1e21_V_per_m2": 4.66, "asymmetry": 0.14, "Vzz_axis": "towards a neighbouring Pu", "isotope": "35Cl", "quadrupole_coupling_size_MHz": 9.2, "highest_NQR_line_MHz": 4.61}, "Cl5": {"Vzz_1e21_V_per_m2": 4.77, "asymmetry": 0.15, "Vzz_axis": "towards a neighbouring Pu", "isotope": "35Cl", "quadrupole_coupling_size_MHz": 9.42, "highest_NQR_line_MHz": 4.73}, "Cl6": {"Vzz_1e21_V_per_m2": 4.98, "asymmetry": 0.08, "Vzz_axis": "towards a neighbouring Pu", "isotope": "35Cl", "quadrupole_coupling_size_MHz": 9.84, "highest_NQR_line_MHz": 4.93}}}, "ground_state": {"method": "r²SCAN+U", "program": "dft", "energy_above_hull_meV_per_atom": 2, "magnetic_order": "ferromagnetic", "kind_of_order_is_decided_in_this_method": false}, "notes_on_the_results": {"notes": ["In 10²¹ V/m², Vzz comes out as −27.2 (asymmetry 0.57) at Pu. That isn't given as a value, since the f shell may be partly filled, and this calculation can't be relied on for which of its orbitals are filled.", "By Löwdin's projections, Cl4's p orbital along the axis of Vzz holds 1.74 electrons, and the two across it 1.83 each on average; Cl5's p orbital along the axis of Vzz holds 1.74 electrons, and the two across it 1.83 each on average; Cl6's p orbital along the axis of Vzz holds 1.74 electrons, and the two across it 1.84 each on average. These counts move charge from anions to cations, so they compare only between sites with like neighbours, and to about 0.03 electron. In our tests an imbalance of under 0.2 electron followed the gradient poorly.", "The remaining notes are on the crystal's structure and ground state.", "The crystal's relaxation moved far from the starting structure.", "The crystal's relaxation began in space group P-31c with 18 atoms in the primitive cell, and didn't keep that symmetry.", "The ground state's moments on plutonium are the spins alone, without the orbital moments that spin–orbit coupling brings. The real moments on plutonium, and their order, may be quite different, or they may vanish.", "The magnetic order is undecided, since the lowest states are too close to rank with confidence. The spins lie 7.2 Å or more apart and hardly couple, so they would be paramagnetic at all but the lowest temperatures.", "The electrons with a U may settle in several states, and this is the lowest that a search found in this cell. An order of f orbitals can distort a crystal far more here than it really does."]}, "run_times": {"this_property": ["r²SCAN+U single point with electric field gradients (18 atoms, 75 k-points, spin-polarised): 1.7 min on 16 vCPUs (Intel Xeon).", "r²SCAN+U single point (18 atoms, 75 k-points, spin-polarised): 1.7 min on 16 vCPUs (Intel Xeon).", "Together these used 54 vCPU-minutes."]}}